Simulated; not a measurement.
{"formula": "La4InGa", "space_group": "C2/m", "property": "magnetic moments under pressure", "method": {"name": "r²SCAN, from cells of slightly less and more volume with the shape and atoms relaxed, at 0 K", "program": "dft", "known_error": "In our tests of r²SCAN on three strongly magnetic metals, the net moment's fall with pressure was within 12% of the measured one in two of them, but three times too small in YFe₂, and in 29 crystals whose d ln m/d ln V was 1 or more, another meta-GGA found no magnetic order in half, and typically differed by a factor of two in the rest."}, "notes": ["The remaining notes are on the crystal's structure and ground state.", "r²SCAN can give a metal moments that are too large, or that the real one lacks, and can choose the wrong order."], "caution": "The crystal's structure or ground state is in some doubt; see the notes after the results.", "values": {"log_moment_slope_with_log_volume": 1.39, "hydrostatic_bulk_modulus_GPa": 35.5}, "structure": {"cell": {"a": 11.733, "b": 3.825, "c": 8.922, "beta": 112.34}, "sites": [["La", "4i", 0.3486, 0, 0.186], ["La", "4i", 0.3548, 0, 0.6655], ["In", "2a", 0, 0, 0], ["Ga", "2c", 0, 0, 0.5]], "relaxed_in": "r²SCAN", "starting_structure": "a calculated one from the Alexandria database"}, "ground_state": {"method": "r²SCAN", "program": "dft", "energy_above_hull_meV_per_atom": 49, "magnetic_order": "antiferromagnetic", "kind_of_order_is_decided_in_this_method": false}, "notes_on_the_results": {"notes": ["With 2% less and more volume (steps of 0.02 in ln V), and the shape and atoms relaxed, in the same magnetic order, the pressure changes by +0.73 and −0.69 GPa, which is a bulk modulus of 35.5 GPa. Each 1% of volume changes a by 0.55%, b by 0.27% and c by 0.11%, and the angles too.", "The integral of the spin density's size, which is 0.36 μB per atom, changes by −3.00% when squeezed and by +2.55% when stretched, so d ln m/d ln V is 1.39.", "The remaining notes are on the crystal's structure and ground state.", "The magnetic order is undecided, since the lowest states are too close to rank with confidence."]}, "run_times": {"this_property": ["r²SCAN relaxation in a fixed cell, 9 runs (12 atoms, 240 k-points, spin-polarised): from 84 s to 5.8 min (both of those: 4 steps) on 16 vCPUs, summing to 33 min."]}}